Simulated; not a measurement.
{"series": "Wet etching of BF₂–OSi(OH)₃, with 3 further water molecules", "what_changes": "the etchant", "about": "These values are gathered from the members' own records, and the series may have further members that aren't given here. A pair of members is compared in the methods that have both. The methods disagree on it if two put it in opposite orders, each by more than any stated margin, and it's otherwise too close to tell if one is within that margin. Signs are counted likewise. A percentage is null where the mean size is within the margin. Agreement between methods doesn't show that they're right.", "quantities": [{"quantity": "the free-energy barrier at 25 °C, in kJ/mol, as the largest rise from the separate reactants, their complex or an intermediate", "methods_and_checks": ["Each cluster is a free molecule, whose name gives the bond that breaks after a dash, or as atoms 1 and 2 of its SMILES, and one step's rate isn't a film's etch rate. The functionals' values are def2-TZVPD single points by PySCF 2.15.1, in SMD water unless another continuum is named, on B3LYP-D4's structures, which a learned potential proposed, and with B3LYP-D4's vibrations. Any CCSD(T) is Psi4 1.11's DLPNO, with MP2's correction to the basis limit and ωB97M-V's solvation. The separate reactants are the cluster alone, and the etchant with its waters, each at 1 mol/L but for water, which is pure. Every method's barrier is along the path whose top is the lowest found by ωB97M-V, though it may start from a minimum beside that path, and every method's highest free energy is on that same path, which needn't be the lowest by the other methods. These calculations missed their check against measurements. ωB97M-V's barriers are 13 kJ/mol (17%) off on average for molecules in water, and order 49 of 53 clearly different pairs rightly, but its differences are about as far off as the measured ones are large. Against films' etch rates it's 27 kJ/mol (30%) off for Si, Ge and their compounds, and 44 (54%) too low for metals' oxides. It orders only 24 of 35 clear pairs of films rightly, and wrongly makes nitride faster than silica in dilute HF, and Ge slower than Si in H₂O₂.", {"for": ["OH⁻", "H₃O⁺ (hydrolysis)", "water, helped by H₃PO₄", "water, helped by NH₃", "OH⁻ with N(CH₃)₄⁺"], "about": "Water's own path also runs in such a bath, so a barrier above water's doesn't mean that this etchant slows the step."}, {"for": ["two HF", "HF with H₃O⁺", "HF with HCl", "HF with H₃PO₄", "H₃PO₄ with H₃O⁺", "OH⁻ with N(CH₃)₄⁺"], "about": "The etchant's parts start together, and the cost of bringing them together from a dilute bath is left out."}], "members": [{"member": "water", "note": "Associative.", "ωB97M-V": 43.4, "PBE0-D3(BJ)": 48.7, "r²SCAN-D4": 45.6, "LC-ωPBE-D3(BJ)": 51.1, "CCSD(T)": 42.6}, {"member": "OH⁻", "note": "Associative. Its record lists a doubt.", "ωB97M-V": 95.8, "PBE0-D3(BJ)": 90.7, "r²SCAN-D4": 88.6, "LC-ωPBE-D3(BJ)": 96.8, "CCSD(T)": 94.8, "ωB97M-V in C-PCM": 104.5}, {"member": "H₃O⁺ (hydrolysis)", "note": "Associative. Its record lists a doubt.", "ωB97M-V": 45.6, "PBE0-D3(BJ)": 43.5, "r²SCAN-D4": 42.3, "LC-ωPBE-D3(BJ)": 48.1, "ωB97M-V in C-PCM": 59.6}, {"member": "HF", "note": "Associative. Its record lists a doubt.", "ωB97M-V": 83.4, "PBE0-D3(BJ)": 89.6, "r²SCAN-D4": 89.2, "LC-ωPBE-D3(BJ)": 93.1, "CCSD(T)": 74.2, "ωB97M-V in C-PCM": 80.9}, {"member": "HF₂⁻", "note": "Associative. Its record lists a doubt.", "ωB97M-V": 112.4, "PBE0-D3(BJ)": 110.9, "r²SCAN-D4": 112.9, "LC-ωPBE-D3(BJ)": 114.1, "ωB97M-V in C-PCM": 112.7}, {"member": "two HF", "note": "Associative. Its zero leaves out the coming together of HF and HF from a dilute bath, whose free energy is +4 kJ/mol by ωB97M-V at 1 mol/L, from three waters round each. Its record lists a doubt.", "ωB97M-V": 76.8, "PBE0-D3(BJ)": 80.8, "r²SCAN-D4": 82.4, "LC-ωPBE-D3(BJ)": 83.4, "ωB97M-V in C-PCM": 82.3}, {"member": "HF with H₃O⁺", "note": "Associative. Its zero leaves out the coming together of HF and H₃O⁺ from a dilute bath, whose free energy is +21 kJ/mol by ωB97M-V at 1 mol/L, from three waters round each. Its record lists a doubt.", "ωB97M-V": 65.2, "PBE0-D3(BJ)": 66.3, "r²SCAN-D4": 68.2, "LC-ωPBE-D3(BJ)": 66.9, "ωB97M-V in C-PCM": 53.1}, {"member": "HF with HCl", "note": "Associative. Its zero leaves out the coming together of Cl⁻, H₃O⁺ and HF from a dilute bath, whose free energy is +45 kJ/mol by ωB97M-V at 1 mol/L, from three waters round each. Its record lists a doubt.", "ωB97M-V": 67.3, "PBE0-D3(BJ)": 68.9, "r²SCAN-D4": 69.5, "LC-ωPBE-D3(BJ)": 71.7, "ωB97M-V in C-PCM": 54.5}, {"member": "HF with H₃PO₄", "note": "Associative. Its zero leaves out the coming together of HF and H₃PO₄ from a dilute bath, whose free energy is +3 kJ/mol by ωB97M-V at 1 mol/L, from three waters round each. Its record lists a doubt.", "ωB97M-V": 81.7, "PBE0-D3(BJ)": 86.1, "r²SCAN-D4": 86.1, "LC-ωPBE-D3(BJ)": 87.9, "ωB97M-V in C-PCM": 83.2}, {"member": "H₃PO₄", "note": "Associative. Its record lists a doubt.", "ωB97M-V": 77.6, "PBE0-D3(BJ)": 73.4, "r²SCAN-D4": 72.7, "LC-ωPBE-D3(BJ)": 81.9, "ωB97M-V in C-PCM": 78.1}, {"member": "H₂PO₄⁻", "note": "Associative. Its record lists a doubt.", "ωB97M-V": 72.3, "PBE0-D3(BJ)": 72.6, "r²SCAN-D4": 69.3, "LC-ωPBE-D3(BJ)": 77.9, "ωB97M-V in C-PCM": 75.6}, {"member": "H₃PO₄ with H₃O⁺", "note": "Associative. Its zero leaves out the coming together of H₃PO₄ and H₃O⁺ from a dilute bath, whose free energy is +10 kJ/mol by ωB97M-V at 1 mol/L, from three waters round each.", "ωB97M-V": 51.5, "PBE0-D3(BJ)": 54.0, "r²SCAN-D4": 51.2, "LC-ωPBE-D3(BJ)": 56.2, "ωB97M-V in C-PCM": 57.8}, {"member": "water, helped by H₃PO₄", "note": "Associative. Its record lists a doubt.", "PBE0-D3(BJ)": 47.8, "r²SCAN-D4": 45.3, "LC-ωPBE-D3(BJ)": 50.6, "ωB97M-V in C-PCM": 41.8}, {"member": "water, helped by NH₃", "note": "Associative. Its record lists a doubt.", "ωB97M-V": 82.7, "PBE0-D3(BJ)": 80.3, "r²SCAN-D4": 73.7, "LC-ωPBE-D3(BJ)": 87.1, "ωB97M-V in C-PCM": 82.0}, {"member": "OH⁻ with N(CH₃)₄⁺", "note": "Associative. Its zero leaves out the coming together of C₄H₁₂N⁺ and OH⁻ from a dilute bath, whose free energy is +6 kJ/mol by ωB97M-V at 1 mol/L, from three waters round each.", "ωB97M-V": 101.9, "PBE0-D3(BJ)": 92.6, "r²SCAN-D4": 85.6, "LC-ωPBE-D3(BJ)": 96.9}, {"member": "HO₂⁻, keeping its O–O bond", "note": "Associative. Its record lists a doubt.", "ωB97M-V": 110.7, "PBE0-D3(BJ)": 107.2, "r²SCAN-D4": 104.6, "LC-ωPBE-D3(BJ)": 115.9, "ωB97M-V in C-PCM": 113.4}]}, {"quantity": "the path's highest free energy above the separate reactants at 25 °C, in kJ/mol", "methods_and_checks": ["Each cluster is a free molecule, whose name gives the bond that breaks after a dash, or as atoms 1 and 2 of its SMILES, and one step's rate isn't a film's etch rate. The functionals' values are def2-TZVPD single points by PySCF 2.15.1, in SMD water unless another continuum is named, on B3LYP-D4's structures, which a learned potential proposed, and with B3LYP-D4's vibrations. Any CCSD(T) is Psi4 1.11's DLPNO, with MP2's correction to the basis limit and ωB97M-V's solvation. The separate reactants are the cluster alone, and the etchant with its waters, each at 1 mol/L but for water, which is pure. Every method's barrier is along the path whose top is the lowest found by ωB97M-V, though it may start from a minimum beside that path, and every method's highest free energy is on that same path, which needn't be the lowest by the other methods. These calculations missed their check against measurements. ωB97M-V's barriers are 13 kJ/mol (17%) off on average for molecules in water, and order 49 of 53 clearly different pairs rightly, but its differences are about as far off as the measured ones are large. Against films' etch rates it's 27 kJ/mol (30%) off for Si, Ge and their compounds, and 44 (54%) too low for metals' oxides. It orders only 24 of 35 clear pairs of films rightly, and wrongly makes nitride faster than silica in dilute HF, and Ge slower than Si in H₂O₂.", {"for": ["OH⁻", "H₃O⁺ (hydrolysis)", "water, helped by H₃PO₄", "water, helped by NH₃", "OH⁻ with N(CH₃)₄⁺"], "about": "Water's own path also runs in such a bath, so a barrier above water's doesn't mean that this etchant slows the step."}, {"for": ["two HF", "HF with H₃O⁺", "HF with HCl", "HF with H₃PO₄", "H₃PO₄ with H₃O⁺", "OH⁻ with N(CH₃)₄⁺"], "about": "The etchant's parts start together, and the cost of bringing them together from a dilute bath is left out."}], "members": [{"member": "water", "PBE0-D3(BJ)": 9.0, "r²SCAN-D4": 2.4, "LC-ωPBE-D3(BJ)": 11.7, "CCSD(T)": 11.9, "ωB97M-V in C-PCM": 8.2}, {"member": "OH⁻", "ωB97M-V": -19.0, "PBE0-D3(BJ)": -19.2, "r²SCAN-D4": -24.3, "LC-ωPBE-D3(BJ)": -14.7, "CCSD(T)": -16.6, "ωB97M-V in C-PCM": -18.1}, {"member": "H₃O⁺ (hydrolysis)", "ωB97M-V": 45.6, "PBE0-D3(BJ)": 43.5, "r²SCAN-D4": 41.9, "LC-ωPBE-D3(BJ)": 48.1, "ωB97M-V in C-PCM": 59.6}, {"member": "HF", "ωB97M-V": 37.8, "PBE0-D3(BJ)": 42.1, "r²SCAN-D4": 37.4, "LC-ωPBE-D3(BJ)": 45.3, "CCSD(T)": 35.2, "ωB97M-V in C-PCM": 43.2}, {"member": "HF₂⁻", "ωB97M-V": 51.9, "PBE0-D3(BJ)": 49.7, "r²SCAN-D4": 40.8, "LC-ωPBE-D3(BJ)": 59.1, "ωB97M-V in C-PCM": 50.6}, {"member": "two HF", "ωB97M-V": 40.7, "PBE0-D3(BJ)": 43.6, "r²SCAN-D4": 38.5, "LC-ωPBE-D3(BJ)": 46.9, "ωB97M-V in C-PCM": 53.1}, {"member": "HF with H₃O⁺", "ωB97M-V": 39.5, "PBE0-D3(BJ)": 42.0, "r²SCAN-D4": 41.8, "LC-ωPBE-D3(BJ)": 45.7, "ωB97M-V in C-PCM": 46.1}, {"member": "HF with HCl", "ωB97M-V": 33.3, "PBE0-D3(BJ)": 37.8, "r²SCAN-D4": 34.9, "LC-ωPBE-D3(BJ)": 42.4, "ωB97M-V in C-PCM": 35.1}, {"member": "HF with H₃PO₄", "ωB97M-V": 39.2, "PBE0-D3(BJ)": 39.8, "r²SCAN-D4": 35.5, "LC-ωPBE-D3(BJ)": 43.4, "ωB97M-V in C-PCM": 48.1}, {"member": "H₃PO₄", "ωB97M-V": 44.7, "PBE0-D3(BJ)": 36.7, "r²SCAN-D4": 32.4, "LC-ωPBE-D3(BJ)": 45.8, "ωB97M-V in C-PCM": 50.1}, {"member": "H₂PO₄⁻", "ωB97M-V": 10.7, "PBE0-D3(BJ)": 10.0, "r²SCAN-D4": 4.0, "LC-ωPBE-D3(BJ)": 13.3, "ωB97M-V in C-PCM": 6.9}, {"member": "H₃PO₄ with H₃O⁺", "ωB97M-V": 44.2, "PBE0-D3(BJ)": 40.9, "r²SCAN-D4": 35.9, "LC-ωPBE-D3(BJ)": 49.5, "ωB97M-V in C-PCM": 57.8}, {"member": "water, helped by H₃PO₄", "ωB97M-V": 14.1, "PBE0-D3(BJ)": 13.0, "r²SCAN-D4": 7.0, "LC-ωPBE-D3(BJ)": 18.2, "ωB97M-V in C-PCM": 13.9}, {"member": "water, helped by NH₃", "ωB97M-V": 8.5, "PBE0-D3(BJ)": 3.2, "r²SCAN-D4": -2.5, "LC-ωPBE-D3(BJ)": 6.8, "ωB97M-V in C-PCM": 13.1}, {"member": "OH⁻ with N(CH₃)₄⁺", "ωB97M-V": -18.1, "PBE0-D3(BJ)": -21.0, "r²SCAN-D4": -29.9, "LC-ωPBE-D3(BJ)": -18.9}, {"member": "HO₂⁻, keeping its O–O bond", "ωB97M-V": 10.9, "PBE0-D3(BJ)": 8.5, "r²SCAN-D4": 1.9, "LC-ωPBE-D3(BJ)": 17.5, "ωB97M-V in C-PCM": 4.5}]}, {"quantity": "the free energy of the whole reaction with the neutral reagent, between separate molecules with no explicit water at 25 °C, in kJ/mol", "methods_and_checks": ["Each cluster is a free molecule, whose name gives the bond that breaks after a dash, or as atoms 1 and 2 of its SMILES, and one step's rate isn't a film's etch rate. The functionals' values are def2-TZVPD single points by PySCF 2.15.1, in SMD water unless another continuum is named, on B3LYP-D4's structures, which a learned potential proposed, and with B3LYP-D4's vibrations. Any CCSD(T) is Psi4 1.11's DLPNO, with MP2's correction to the basis limit and ωB97M-V's solvation. The separate reactants are the cluster alone, and the etchant with its waters, each at 1 mol/L but for water, which is pure.", "Against eight measured equilibria, ωB97M-V's net reactions are 28 kJ/mol (109%) too favourable for the four in which HF replaces a borate's OH, and 6 (47%) off on average for the rest.", {"for": ["HF"], "about": "Against the NBS tables (Wagman et al., J. Phys. Chem. Ref. Data 11, Suppl. 2, 1982), ωB97M-V in SMD hydrates a lone HF 14 kJ/mol (43%) too weakly, and a water 4 kJ/mol (16%) too strongly, which by itself makes the side with HF too high."}], "members": [{"member": "water", "ωB97M-V": -15.4, "PBE0-D3(BJ)": -16.2, "r²SCAN-D4": -16.0, "LC-ωPBE-D3(BJ)": -15.6, "CCSD(T)": -14.7, "ωB97M-V in C-PCM": -13.6}, {"member": "HF", "ωB97M-V": -12.2, "PBE0-D3(BJ)": -12.0, "r²SCAN-D4": -15.0, "LC-ωPBE-D3(BJ)": -10.8, "CCSD(T)": -12.9, "ωB97M-V in C-PCM": -6.5}, {"member": "H₃PO₄", "ωB97M-V": 18.0, "PBE0-D3(BJ)": 18.5, "r²SCAN-D4": 18.2, "LC-ωPBE-D3(BJ)": 18.6, "CCSD(T)": 17.7, "ωB97M-V in C-PCM": 21.6}], "agreement": {"margin": 4.0, "all methods": {"on_each_member's_sign": {"agree": 3, "disagree": 0}, "on_each_pair's_order": {"agree": 2, "disagree": 0, "too_close_to_tell": 1}}, "PBE0-D3(BJ) against ωB97M-V": {"on_each_member's_sign": {"agree": 3, "disagree": 0}, "on_each_pair's_order": {"agree": 2, "disagree": 0, "too_close_to_tell": 1}, "mean_difference": -0.0333, "mean_absolute_difference_as_percent_of_the_mean_size": 3.3, "mean_absolute_difference_in_changes_between_members_as_percent_of_their_mean_size": 3.9}, "r²SCAN-D4 against ωB97M-V": {"on_each_member's_sign": {"agree": 3, "disagree": 0}, "on_each_pair's_order": {"agree": 2, "disagree": 0, "too_close_to_tell": 1}, "mean_difference": -1.07, "mean_absolute_difference_as_percent_of_the_mean_size": 7.9, "mean_absolute_difference_in_changes_between_members_as_percent_of_their_mean_size": 9.0}, "LC-ωPBE-D3(BJ) against ωB97M-V": {"on_each_member's_sign": {"agree": 3, "disagree": 0}, "on_each_pair's_order": {"agree": 2, "disagree": 0, "too_close_to_tell": 1}, "mean_difference": 0.6, "mean_absolute_difference_as_percent_of_the_mean_size": 4.8, "mean_absolute_difference_in_changes_between_members_as_percent_of_their_mean_size": 4.8}, "CCSD(T) against ωB97M-V": {"on_each_member's_sign": {"agree": 3, "disagree": 0}, "on_each_pair's_order": {"agree": 2, "disagree": 0, "too_close_to_tell": 1}, "mean_difference": -0.1, "mean_absolute_difference_as_percent_of_the_mean_size": 3.7, "mean_absolute_difference_in_changes_between_members_as_percent_of_their_mean_size": 4.2}, "ωB97M-V in C-PCM against ωB97M-V": {"on_each_member's_sign": {"agree": 3, "disagree": 0}, "on_each_pair's_order": {"agree": 2, "disagree": 0, "too_close_to_tell": 1}, "mean_difference": 3.7, "mean_absolute_difference_as_percent_of_the_mean_size": 24.3, "mean_absolute_difference_in_changes_between_members_as_percent_of_their_mean_size": 11.7}}}]}